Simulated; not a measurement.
{"formula": "Sr2VO(PO4)2", "space_group": "Cc", "property": "refractive index and optical absorption", "method": {"name": "r²SCAN+U by independent particles, moved to HSE06's gap, without excitons, local fields, phonons or spin–orbit coupling", "program": "dft", "known_error": "We have no test on magnets, and in our tests on 54 other crystals with direct gaps over 1.2 eV, it missed the refractive index measured below the gap by 3% on average."}, "notes": ["The onsets share the error of HSE06's gap. In our tests on seven magnetic oxides of Ti or V, HSE06's gap was 0.9 to 2.2 eV wider than the measured one.", "The remaining notes are on the crystal's structure and ground state.", "r²SCAN+U can choose the wrong magnetic order, or give one to a crystal that really has none.", "A U can give moments to a compound with one d electron that really has none, as it does the metal SrVO₃, and VO₂, whose ions really pair."], "caution": "Some of these results are doubtful; see the notes after them.", "values": {"refractive_index_at_long_wavelengths": 1.81, "electronic_permittivity": 3.26, "refractive_index_at_589_nm": 1.84, "refractive_index_at_589_nm_by_polarisation": {"at 20° from c": 1.79, "along b": 1.8, "at 51° from a": 1.92}, "birefringence_at_long_wavelengths": 0.113, "birefringence_at_589_nm": 0.129, "abbe_number": 33, "onset_of_direct_absorption_at_1_per_μm_eV": 4.01, "onset_above_band_gap_eV": 1.05, "onset_of_direct_absorption_at_10_per_μm_eV": 5.13, "direct_absorption_at_589_nm_per_μm": 0, "efficiency_of_an_ideal_solar_cell_0.5_μm_thick_by_direct_absorption_percent": 1.5}, "structure": {"cell": {"a": 7.361, "b": 15.831, "c": 6.732, "beta": 120.66}, "sites": [["Sr", "4a", 0, 0.042, 0], ["Sr", "4a", 0.0019, 0.3756, 0.4988], ["V", "4a", 0.2283, 0.2453, 0.2283], ["P", "4a", 0.0019, 0.1638, 0.5028], ["P", "4a", 0.0027, 0.4221, 0.0016], ["O", "4a", 0.0033, 0.2095, 0.0089], ["O", "4a", 0.1093, 0.1075, 0.7177], ["O", "4a", 0.1265, 0.3629, 0.217], ["O", "4a", 0.1607, 0.2227, 0.4806], ["O", "4a", 0.1652, 0.4765, 0.9871], ["O", "4a", 0.3389, 0.0251, 0.518], ["O", "4a", 0.3468, 0.275, 0.0242], ["O", "4a", 0.3824, 0.1365, 0.285], ["O", "4a", 0.3921, 0.3927, 0.7886]], "relaxed_in": "r²SCAN+U (U = 1 eV on V)", "starting_structure": "a calculated one from the Materials Project"}, "ground_state": {"method": "r²SCAN+U", "program": "dft", "energy_above_hull_meV_per_atom": 0, "magnetic_order": "ferromagnetic", "kind_of_order_is_decided_in_this_method": false}, "notes_on_the_results": {"notes": ["Every transition is moved up by 1.57 eV, which makes the least direct gap 2.98 eV, as in HSE06. The band gap in HSE06 is 2.96 eV, and without phonons nothing is absorbed between the two.", "The transition across r²SCAN+U's least direct gap, at Γ, is forbidden or nearly so: its Kane energy 2|p|²/m is under 0.01 eV. No transition at that point up to 3.0 eV higher has a mean Kane energy of 1 eV.", "Direct absorption that is under 1 per μm, but can still matter in a thick piece, begins at the least direct gap of 2.98 eV.", "Some polarisation reaches 1 per μm at 3.19 eV, but from 3.64 to 3.98 eV none does, and only at 4.11 eV do they all. The first polarisation lies at 49° from a and the last at 8° from c, 64° apart. In between, the strongest absorption falls back to 0.52 per μm, at 3.92 eV.", "Up to 10 eV, the mean ε₂, smoothed by 0.1 eV, has a peak of 2.0 at 6.7 eV.", "Sunlight (AM1.5G) offers 2.1 mA/cm² above the band gap of 2.96 eV, of which a film 500 nm thick on a mirror, with no reflection at its front, absorbs 0.6. With only the radiative loss of a perfect absorber with that gap, a film's efficiency would be 1.5%. That is as uncertain as the absorption near the edge.", "The shift exceeds the gap that it corrects, so the strength of the absorption near the edge is uncertain. Where that absorption is strong, the index is uncertain too, even at long wavelengths. In a magnet one shift for all transitions is crude, and those within an ion's own shell, which colour many such crystals, are missing.", "A weaker band lies below the main absorption, and the onset at 1 per μm may be either's.", "The remaining notes are on the crystal's structure and ground state.", "The magnetic order is undecided, since the lowest states are too close to rank with confidence.", "The gap depends on the order: in r²SCAN+U and on the same k-points, another state, with opposed spins and no net moment, has a gap that is 0.11 eV wider."]}, "run_times": {"this_property": ["HSE06 single point with band energies (28 atoms, 3×3×3 k-mesh, bands at 9 k-points, spin-polarised): 3.0 min on 16 vCPUs (AMD EPYC).", "r²SCAN+U single point with independent-particle optics, 2 runs (28 atoms, 128 k-points, spin-polarised): 1.9 min (1 k-point for the optics, 65 empty bands) and 27 min (107 empty bands, k·p interpolation between the k-points) on 16 vCPUs (AMD EPYC).", "Together these used 8.5 vCPU-hours."]}}